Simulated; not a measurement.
{"formula": "Y4Mg5Sn6", "space_group": "Cmc2_1", "property": "electric field gradients and quadrupole couplings", "method": {"name": "r²SCAN", "program": "dft", "known_error": "In our tests on 74 crystals, 83 quadrupole couplings of various elements lay typically 10% from the measured ones, and within 25% four times in five, though small ones can be far off."}, "notes": ["The gradients are for atoms at rest. Vzz is the tensor's principal value of largest size. A coupling is the size of eQVzz/h, for the isotope's tabulated quadrupole moment Q (Stone, IAEA, INDC(NDS)-0833, 2021). A site's number counts its element's sites in the structure's order.", "Spin–orbit coupling is left out, which can move the gradients at and beside Sn. In our tests it moved some heavy elements' by next to nothing, and Bi's in Bi₂Se₃ by over half."], "caution": "Some of these results are doubtful; see the notes after them.", "structure": {"cell": {"a": 4.636, "b": 20.692, "c": 16.448}, "sites": [["Y", "4a", 0, 0.0107, 0], ["Y", "4a", 0, 0.0321, 0.263], ["Y", "4a", 0, 0.1637, 0.7989], ["Y", "4a", 0, 0.1735, 0.4381], ["Mg", "4a", 0, 0.155, 0.1212], ["Mg", "4a", 0, 0.303, 0.1159], ["Mg", "4a", 0, 0.3408, 0.7665], ["Mg", "4a", 0, 0.3478, 0.4777], ["Mg", "4a", 0, 0.44, 0.1735], ["Sn", "4a", 0, 0.1138, 0.6141], ["Sn", "4a", 0, 0.229, 0.972], ["Sn", "4a", 0, 0.2353, 0.2653], ["Sn", "4a", 0, 0.4306, 0.6242], ["Sn", "4a", 0, 0.4293, 0.9059], ["Sn", "4a", 0, 0.4403, 0.3483]], "relaxed_in": "r²SCAN", "starting_structure": "a guess, made by putting other elements into a known structure and scaling its cell"}, "values": {"sites": {"Y1": {"Vzz_1e21_V_per_m2": -1.66, "asymmetry": 0.88}, "Y2": {"Vzz_1e21_V_per_m2": 3.01, "asymmetry": 0.13}, "Y3": {"Vzz_1e21_V_per_m2": -2.23, "asymmetry": 0.81}, "Y4": {"Vzz_1e21_V_per_m2": 1.83, "asymmetry": 0.87}, "Mg1": {"Vzz_1e21_V_per_m2": 0.91, "asymmetry": 0.3, "Vzz_axis": "along a", "isotope": "25Mg", "quadrupole_coupling_size_MHz": 4.39, "highest_NQR_line_MHz": 1.29}, "Mg2": {"Vzz_1e21_V_per_m2": 0.58, "asymmetry": 0.86, "Vzz_axis": "along a", "isotope": "25Mg", "quadrupole_coupling_size_MHz": 2.8, "highest_NQR_line_MHz": 0.759}, "Mg3": {"Vzz_1e21_V_per_m2": 1.08, "asymmetry": 0.35, "Vzz_axis": "along c", "isotope": "25Mg", "quadrupole_coupling_size_MHz": 5.22, "highest_NQR_line_MHz": 1.53}, "Mg4": {"Vzz_1e21_V_per_m2": 0.81, "asymmetry": 0.35, "Vzz_axis": "along c", "isotope": "25Mg", "quadrupole_coupling_size_MHz": 3.9, "highest_NQR_line_MHz": 1.14}, "Mg5": {"Vzz_1e21_V_per_m2": 0.95, "asymmetry": 0.45, "Vzz_axis": "at 80° to its shortest bond (to Sn)", "isotope": "25Mg", "quadrupole_coupling_size_MHz": 4.57, "highest_NQR_line_MHz": 1.32}, "Sn1": {"Vzz_1e21_V_per_m2": 6.09, "asymmetry": 0.92}, "Sn2": {"Vzz_1e21_V_per_m2": 7.34, "asymmetry": 0.73}, "Sn3": {"Vzz_1e21_V_per_m2": 10.2, "asymmetry": 0.1}, "Sn4": {"Vzz_1e21_V_per_m2": 0.71, "asymmetry": 0.32}, "Sn5": {"Vzz_1e21_V_per_m2": 15.3, "asymmetry": 0.26}, "Sn6": {"Vzz_1e21_V_per_m2": 12.3, "asymmetry": 0.06}}}, "ground_state": {"method": "r²SCAN", "program": "dft", "energy_above_hull_meV_per_atom": 14, "magnetic_order": "none"}, "notes_on_the_results": {"notes": ["At Y1, Y2, Y3, Y4, Sn1, Sn2, Sn3, Sn4, Sn5 and Sn6, a coarser mesh of k-points may change the gradient by up to a quarter, or by 0.04 × 10²¹ V/m² where it is small.", "Where the asymmetry is near 1, Vzz's sign and axis say little.", "The remaining notes are on the crystal's structure and ground state.", "The ground state's bands, in r²SCAN, touch or overlap only slightly, and that functional can close a real gap."]}, "run_times": {"this_property": ["r²SCAN single point with electric field gradients, 2 runs (30 atoms): 43 s (80 k-points) and 1.8 min (160 k-points) on 16 vCPUs (Intel Xeon)."]}}